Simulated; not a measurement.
{"formula": "Y2ScAg", "space_group": "P4mm", "property": "magnetic ground state among collinear orders", "method": {"name": "r²SCAN", "program": "dft", "known_error": "On metals with no moment on V to Ni or in an f shell in our tests, it told rightly whether a magnet has a net moment or is an antiferromagnet in 4 of 7, gave moments to 7 of 18 that have no magnetic order, and made weak magnets' moments several times too large. Its competing phases and elements may have used any of our builds. Put on one zero, their energies agreed within 0.13 meV per atom in nine of ten, but about one magnetic run in fifty ended in another state."}, "notes": ["The moments are spins alone, and a site's is that within a sphere whose radius is about 0.4 of its atom's shortest bond.", "A label such as Y1 counts that element's sites, in the structure's order.", "r²SCAN can give a metal moments that are too large, or that the real one lacks, and can choose the wrong order."], "caution": "Some of these results are doubtful; see the notes after them.", "values": {"magnetic_order": "antiferromagnetic", "kind_of_order_is_decided_in_this_method": true, "net_moment_μB_per_formula_unit": 0.0, "site_moments_μB": {"Y1": [0.17, -0.17], "Sc": [0.21, -0.21]}, "list_of_orders": [{"order": "the ground state's order (spins opposed in half of the Y1–Y1 pairs at 3.52 Å)", "energy_meV_per_magnetic_atom": -11.9}, {"order": "parallel spins (0.3 μB on Sc)", "energy_meV_per_magnetic_atom": 0}, {"order": "spins opposed in all of the Sc–Y2 pairs at 6.77 Å (0.4 μB on only half of the Y)", "energy_meV_per_magnetic_atom": 1.5}]}, "structure": {"cell": {"a": 3.53, "c": 8.532}, "sites": [["Y", "1a", 0, 0, 0], ["Y", "1b", 0.5, 0.5, 0.3097], ["Sc", "1a", 0, 0, 0.5877], ["Ag", "1b", 0.5, 0.5, 0.7681]], "relaxed_in": "r²SCAN", "starting_structure": "a calculated one from the Alexandria database"}, "ground_state": {"method": "r²SCAN", "program": "dft", "energy_above_hull_meV_per_atom": 70}, "notes_on_the_results": {"notes": ["By their coarse meshes of k-points, the list's energies can be several meV off.", "Spins are opposed in half of the Sc–Sc pairs at 3.53 Å and in half of the Y1–Y1 pairs at 3.53 Å. The spins form alternating (100) layers, 3.5 Å apart.", "This is the lowest state found from seven collinear starts. The list's distances and energies, per magnetic atom, are from rougher runs with fewer k-points, on the structure to which parallel spins first relaxed. With the two compared states relaxed and with the full k-points, this state lies 10.4 meV per magnetic atom below parallel spins. The list leaves out the state without moments, which lies at +35. The atoms that count as magnetic here are half of the Y and all of the Sc.", "In its magnetic order, a distortion strains the crystal by up to 0.3%, which is averaged out in the structure that is given."]}}